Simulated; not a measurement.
{"formula": "IrAs2", "space_group": "P2_1/c", "property": "relaxed structure and ground state", "method": {"name": "LAK", "program": "VASP 6.6.1", "in_general": "The crystal is relaxed with density functional theory in VASP, a plane-wave PAW code, using LAK, a meta-GGA functional, with spin. DFT starts from a learned potential's guess (PET-MAD or PET-OMat) where that lies near the starting structure, and from the starting structure too where the guess goes far. A few collinear magnetic orders are tried wherever a moment survives, and the relaxation keeps the starting symmetry unless such an order lowers it. All this is at 0 K, for perfectly ordered crystals, without zero-point energy, spin–orbit coupling, a Hubbard U or long-range dispersion forces. VASP gives the energies, forces and stresses, and our own optimiser moves the atoms and the cell, with the stress corrected for the finite cutoff."}, "values": {"volume_Å3_per_atom": 18.25, "density_g_per_cm3": 10.38, "formation_energy_eV_per_atom": -0.513, "band_gap_eV": 0.85, "least_direct_gap_eV": 1.19, "magnetic_order": "none"}, "structure": {"cell": {"a": 6.156, "b": 6.161, "c": 6.247, "beta": 112.49}, "sites": [["Ir", "4e", 0.2278, 0.0013, 0.2096], ["As", "4e", 0.1609, 0.1285, 0.8171], ["As", "4e", 0.3463, 0.6243, 0.1271]], "relaxed_in": "LAK", "starting_structure": "a measured one from the Crystallography Open Database", "before_relaxation": {"space_group": "P2_1/c", "cell": {"a": 6.055, "b": 6.072, "c": 6.159, "beta": 113.2}, "sites": [["Ir", "4e", 0.218, 0, 0.207], ["As", "4e", 0.162, 0.134, 0.818], ["As", "4e", 0.349, 0.625, 0.13]]}}, "measured": ["Measured at an unlisted temperature: a = 6.055 Å, b = 6.072 Å, c = 6.159 Å and β = 113.20° (Acta Chemica Scandinavica, 1971; COD 9009907). The relaxed volume is 5.2% larger. In the measured cell, the relaxed fractional coordinates put every atom within 0.06 Å of its measured place. One Ir atom's nearest Ir in the measured crystal lies at 2.86 Å, and in the relaxed one those two lie 3.02 Å apart. Either the calculation or the measurement may be at fault, since published coordinates are often much less sure than the cell."], "notes_on_the_results": {"notes": ["Relaxed IrAs₂: space group P2_1/c, 12 atoms in the primitive cell, 18.25 Å³ per atom, 10.38 g/cm³", "Neighbours: Ir has 6 As at 2.45 to 2.55 Å and 1 Ir at 3.02 Å [IrAs₆ octahedron, angles 80 to 104°]. As1 has 3 Ir (1 at 2.45, 1 at 2.46 and 1 at 2.47 Å) and 1 As at 2.49 Å. As2 has 1 As at 2.49 Å and 3 Ir (1 at 2.54 and 2 at 2.55 Å).", "Formation energy: −0.513 eV per atom, from fcc Ir (space group Fm-3m) and grey As (space group R-3m).", "Magnetism: no moments survive from a start with parallel spins.", "Band gap (LAK): 0.85 eV, indirect, from a point near k = (0.41, 0.49, −0.55) to Γ. The least direct gap is 1.19 eV, at the zone-boundary point k = (0.5, 0.5, −0.5). Here k is in the reciprocal axes of the conventional cell."]}, "run_times": {"this_calculation": ["VASP, LAK single point (12 atoms, 3×3×3 k-mesh, spin-polarised, light settings): 4.3 min on 4 vCPUs (AMD EPYC).", "VASP, LAK single point (12 atoms, 96 k-points): 2.4 min on 16 vCPUs (Intel Xeon).", "The learned potential PET-OMat, finite-difference Hessian to precondition DFT's relaxation (12 atoms): 11 s on 4 vCPUs (AMD EPYC).", "VASP, LAK relaxation (12 atoms, 3×3×3 k-mesh, 4 steps): 4.5 min on 16 vCPUs (AMD EPYC).", "VASP, LAK single point with band energies (12 atoms, 96 k-points, bands at 298 k-points): 14 min on 16 vCPUs (Intel Xeon).", "Together these used 5.9 vCPU-hours."]}}